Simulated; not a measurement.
{"formula": "Ba6GeP2", "space_group": "C2/m", "property": "magnetic moments under pressure", "method": {"name": "r²SCAN+rVV10, from cells of slightly less and more volume with the shape and atoms relaxed, at 0 K", "program": "dft", "known_error": "In our tests of r²SCAN on three strongly magnetic metals, the net moment's fall with pressure was within 12% of the measured one in two of them, but three times too small in YFe₂, and in 29 crystals whose d ln m/d ln V was 1 or more, another meta-GGA found no magnetic order in half, and typically differed by a factor of two in the rest."}, "caution": "The crystal's structure or ground state is in some doubt; see the notes after the results.", "values": {"log_moment_slope_with_log_volume": -0.21, "hydrostatic_bulk_modulus_GPa": 20.6}, "structure": {"cell": {"a": 16.052, "b": 5.952, "c": 10.752, "beta": 124.94}, "sites": [["Ba", "4i", 0.0401, 0, 0.7179], ["Ba", "4i", 0.2497, 0, 0.3591], ["Ba", "4i", 0.3605, 0, 0.9291], ["Ge", "2a", 0, 0, 0], ["P", "4i", 0.1752, 0, 0.5851]], "relaxed_in": "r²SCAN+rVV10", "starting_structure": "a calculated one from the Alexandria database"}, "ground_state": {"method": "r²SCAN+rVV10", "program": "dft", "energy_above_hull_meV_per_atom": 109, "magnetic_order": "ferromagnetic", "kind_of_order_is_decided_in_this_method": false}, "notes_on_the_results": {"notes": ["With 2% less and more volume (steps of 0.02 in ln V), and the shape and atoms relaxed, in the same magnetic order, the pressure changes by +0.43 and −0.40 GPa, which is a bulk modulus of 20.6 GPa. Each 1% of volume changes a by 0.32%, b by 0.34% and c by 0.29%, and the angles too.", "The integral of the spin density's size, which is 0.21 μB per atom, changes by +0.38% when squeezed and by −0.45% when stretched, so d ln m/d ln V is −0.21. The net moment changes by +0.007 and −0.008 μB per formula unit.", "The remaining notes are on the crystal's structure and ground state.", "The magnetic order is undecided, since a rougher run with opposed spins, which are slight within the atomic spheres, ended near or below parallel spins and wasn't followed up. DFT often gives a metal weak moments that the real one lacks, so this one's may not be real."]}, "run_times": {"this_property": ["r²SCAN+rVV10 relaxation in a fixed cell, 9 runs (9 atoms, 240 k-points, spin-polarised): from 36 s (1 step) to 2.0 min (4 steps) on 16 vCPUs (Intel Xeon), summing to 10 min."]}}